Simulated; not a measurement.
{"formula": "Pd4CuSb", "space_group": "C2/m", "property": "relaxed structure and formation energy", "method": {"name": "r²SCAN", "program": "dft", "known_error": "On alloys and other crystals with few anions or none in our tests, it missed measured formation enthalpies by 0.05 eV per atom and volumes by 1.5% on average. Its competing phases and elements may have used any of our builds. Put on one zero, their energies agreed within 0.13 meV per atom in nine of ten, but about one magnetic run in fifty ended in another state."}, "notes": ["A learned potential took the relaxation's first steps, and DFT finished it. No distortion of lower symmetry was looked for, except any that an order of spins or orbitals brings, so the crystal may be unstable against one.", "The values with spin–orbit coupling rest on a further run, with no atom moved. All the others leave it out.", "The hull is built from a list of measured and predicted phases of these elements, in the same method. Most of those were relaxed by a learned potential and then loosely by DFT, which in a few left the potential's cell as it was.", "In our tests the cohesive energies of 22 transition metals missed by 0.4 eV per atom on average, and a compound carries its elements' errors in proportion.", "The states at the Fermi level are averaged over about 0.1 eV.", "A label such as Pd1 counts that element's sites, in the structure's order.", "The formation energy is relative to fcc Pd (ferromagnetic in r²SCAN, unlike the real metal; the moments lower that metal by about 10 meV per Pd atom), fcc Cu and rhombohedral Sb."], "structure": {"cell": {"a": 8.966, "b": 3.827, "c": 5.644, "beta": 108.76}, "sites": [["Pd", "4i", 0.3329, 0, 0.1642], ["Pd", "4i", 0.3422, 0, 0.6761], ["Cu", "2a", 0, 0, 0], ["Sb", "2c", 0, 0, 0.5]], "relaxed_in": "r²SCAN", "before_relaxation": {"source": "a calculated one from the Alexandria database", "space_group": "C2/m", "cell": {"a": 9.02, "b": 3.873, "c": 5.717, "beta": 108.54}, "sites": [["Pd", "4i", 0.3325, 0, 0.1641], ["Pd", "4i", 0.3419, 0, 0.6758], ["Cu", "2a", 0, 0, 0], ["Sb", "2c", 0, 0, 0.5]]}}, "values": {"formation_energy_eV_per_atom": -0.267, "energy_above_hull_meV_per_atom": 59, "cohesive_energy_eV_per_atom": 4.07, "band_gap_eV": 0.0, "states_at_fermi_level_per_eV_per_atom": 0.38, "unenhanced_sommerfeld_coefficient_mJ_per_K2_per_mol_of_atoms": 0.89, "density_g_per_cm3": 11.07, "volume_Å3_per_atom": 15.28, "magnetic_order": "none", "formation_energy_with_spin_orbit_eV_per_atom": -0.261, "band_gap_with_spin_orbit_eV": 0.0, "states_at_fermi_level_with_spin_orbit_per_eV_per_atom": 0.39, "dimensions_of_bonding": 3, "is_polar": false, "nearest_neighbours_Å": {"Pd–Cu": 2.71, "Pd–Pd": 2.75, "Pd–Sb": 2.75}, "neighbours": {"Pd1": "7 Pd at 2.75 to 2.86 Å, 3 Cu (2 at 2.77 and 1 at 2.83 Å) and 2 Sb at 2.77 Å [cuboctahedron]", "Pd2": "2 Cu at 2.71 Å, 3 Sb (2 at 2.75 and 1 at 2.91 Å) and 7 Pd at 2.76 to 2.87 Å [cuboctahedron]", "Cu": "10 Pd (4 at 2.71, 4 at 2.77 and 2 at 2.83 Å) and 2 Sb at 2.82 Å [cuboctahedron]", "Sb": "10 Pd (4 at 2.75, 4 at 2.77 and 2 at 2.91 Å) and 2 Cu at 2.82 Å [cuboctahedron]"}, "shortest_distances_of_other_pairs_Å": {"Cu–Cu": 3.83, "Sb–Sb": 3.83}, "lowest_mixture_of_other_formulas": [{"formula": "Pd20Sb7", "space_group": "R-3", "share_of_atoms": 0.6, "formation_energy_eV_per_atom": -0.439, "structure_is_from": "the Materials Project"}, {"formula": "PdCu", "space_group": "Pm-3m", "share_of_atoms": 0.333, "formation_energy_eV_per_atom": -0.124, "structure_is_from": "the Materials Project"}, {"formula": "Pd5Sb", "space_group": "C2/m", "share_of_atoms": 0.067, "formation_energy_eV_per_atom": -0.315, "structure_is_by_analogy": true}], "energy_above_that_mixture_meV_per_atom": 59}, "notes_on_the_results": {"notes": ["Another structure of this formula, one from Alexandria in space group C2/m too but with its atoms arranged differently, lies 27 meV per atom below the crystal. That structure has a formation energy of −0.294 eV per atom and 15.3 Å³ per atom, and is listed with 6 atoms in its primitive cell. On its own mesh of k-points, that structure's gap is zero in r²SCAN.", "No lower state came from starting with parallel spins."]}, "run_times": {"relaxation_and_ground_state": ["The learned potential PET-MAD, first guess at the structure, which DFT may not use (6 atoms): 10 s on 4 vCPUs (Intel Xeon).", "r²SCAN single point, 5 runs (6 atoms): from 15 s (392 k-points, light settings) to 37 s (972 k-points) on 4 vCPUs (Intel Xeon), summing to 2.1 min.", "r²SCAN relaxation, 2 runs (6 atoms): 7 s (480 k-points, 6 steps) and 10 s (972 k-points, 5 steps) on 16 vCPUs (AMD EPYC).", "r²SCAN single point with band energies (6 atoms, 480 k-points, bands at 614 k-points): 10 s on 16 vCPUs (AMD EPYC).", "r²SCAN single point with density of states (6 atoms, 240 k-points, 1,920-point k-mesh for the density of states): 7 s on 16 vCPUs (AMD EPYC).", "r²SCAN+SOC single point with density of states (6 atoms, 240 k-points, 1,920-point k-mesh for the density of states): 19 s on 16 vCPUs (AMD EPYC).", "Together these used 23 vCPU-minutes."]}}